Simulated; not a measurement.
{"material": "amorphous Ge₃₆Sn₅Te₅₉", "family": "selector and phase-change alloys", "design": {"base": "Te", "second": "Ge", "second_percent": 36, "third": "Sn", "third_percent": 5, "fourth": null, "fourth_percent": 0}, "nominal_atomic_percent": {"Ge": 36.0, "Sn": 5.0, "Te": 59.0}, "method": "One cell of this glass, which learned potentials quenched from the melt and DFT then relaxed. One cell's values scatter about the glass's. The melts were cooled under a load, which was chosen to bring six trial glasses near their measured densities. So fast a quench leaves more disorder than a real glass has, and the composition may really crystallise or unmix. VASP then calculated the cells in r²SCAN+rVV10 at one k-point, without spin. A cell counts as relaxed if no force is over 0.15 eV/Å. A learned potential proposes how the ions follow a strain or a field, and directions in which it slides are pinned. That can leave one cell's modulus a fifth too high. The moduli are Voigt's averages, an upper bound. Neighbours are counted within 0.4 Å of the sum of their covalent radii but not across four-membered rings, and their means are over the atoms. The mean bond length averages each kind of bond's median. The formation energy is from the elements' crystals and molecules, whose runs had their own cutoff and k-meshes, with no correction. The electrons' responses are plain r²SCAN's. The spectrum is of independent electrons on a finer mesh, with the empty bands raised by HSE06's shift. Tauc's line is fitted where α is 100,000 to 400,000 per cm. The index is at 1550 nm, from that spectrum alone. The index leaves out the defects' absorption, below the Tauc gap or under 0.25 eV in r²SCAN. A nearly gapless cell's index can be a fifth from the others'.", "check_against_measurements": {"summary": "Against measurements on chalcogenide films and glasses, this method's mean error, and its root-mean-square error in a change, were: density 3% low and 4% (32 cases, and 1 with no value); Young's modulus 14% low and 20% (32 cases); index 7% high and 11% (18 cases); dielectric constant κ 4% high and 24% (8 cases, and 2 with no value); Tauc gap 22% low and 29% (27 cases). Over amorphous materials of all sorts, they were 1% high and 2% for 50 bond lengths, and 1% high and 13% for 53 coordination numbers. Between like materials the Tauc gap did no better than predicting no change. There were too few cases to judge dielectric constant κ. No formation energy or thermal conductivity was compared.", "properties": {"density": {"bar": "met", "least_change_taken_as_resolved": "10%"}, "Young's modulus": {"bar": "missed, with an error in a change of 20%, against a bar of 13% and 44% for predicting no change", "least_change_taken_as_resolved": "22%"}, "refractive index": {"bar": "missed, with an error in a change of 11%, against a bar of 3.5% and 22% for predicting no change", "least_change_taken_as_resolved": "13%"}, "mean bond length": {"bar": "missed, with an error in a change of 2.7% among films, against a bar of 2% and 22% for predicting no change", "least_change_taken_as_resolved": "4%"}, "mean coordination number": {"bar": "missed, with an error in a change of 13% (15% among films), against a bar of 10% and 69% for predicting no change", "least_change_taken_as_resolved": "17%"}}, "failed": {"Tauc gap, between like materials": "an error in a change of 29%, against a bar of 9% and 24% for predicting no change"}}, "atoms_in_the_cell": {"Ge": 36, "Sn": 5, "Te": 59}, "density_g_per_cm3": 5.66, "youngs_modulus_gpa": 29.583, "mean_coordination": 2.92, "mean_bond_length_angstrom": 2.77, "formation_energy_ev_per_atom": 0.037, "refractive_index": 5.023, "bulk_modulus_gpa": 23.025, "shear_modulus_gpa": 11.503, "hse06_gap_between_levels_at_gamma_ev": 0.399, "failures": ["It gave no response to a field. Its gap in r²SCAN is under 0.25 eV, which is too narrow for a finite field."], "structure_from_the_learned_potential": {"cubic_cell_side_angstrom": 14.631, "positions_angstrom": {"Ge": [[6.158, 5.567, 5.68], [11.675, 0.716, 2.852], [10.278, 11.7, 11.051], [14.187, 14.428, 0.08], [7.198, 0.407, 14.214], [4.731, 0.11, 7.702], [4.622, 13.947, 4.036], [3.133, 14.404, 14.506], [10.324, 5.147, 5.466], [0.943, 9.113, 5.17], [1.279, 7.827, 13.422], [4.692, 3.46, 5.747], [14.231, 12.986, 11.185], [13.753, 12.36, 3.913], [8.737, 7.553, 10.165], [0.322, 5.974, 7.811], [14.277, 4.828, 4.464], [9.758, 11.464, 4.141], [5.041, 6.721, 13.664], [2.57, 11.095, 12.325], [0.958, 10.102, 8.833], [2.253, 2.72, 6.386], [7.579, 14.119, 10.579], [7.598, 1.265, 5.77], [12.925, 8.533, 11.614], [3.449, 8.649, 5.507], [8.825, 8.189, 3.605], [7.73, 7.4, 1.301], [9.061, 8.112, 12.649], [11.173, 2.108, 13.631], [11.269, 14.089, 6.274], [14.617, 2.226, 9.306], [11.366, 0.958, 10.293], [2.672, 7.994, 9.114], [8.09, 4.264, 13.952], [11.467, 8.844, 8.174]], "Sn": [[6.038, 10.45, 2.4], [3.93, 2.567, 12.044], [2.059, 10.88, 1.552], [6.765, 7.233, 7.842], [0.034, 4.128, 13.57]], "Te": [[11.858, 4.586, 3.44], [9.409, 14.244, 8.762], [10.93, 9.924, 13.091], [8.13, 4.517, 4.223], [2.05, 12.265, 10.031], [5.055, 7.226, 3.891], [9.467, 14.127, 4.115], [10.308, 9.911, 2.17], [4.691, 9.704, 7.737], [13.573, 6.709, 14.153], [10.592, 3.675, 7.592], [13.399, 0.556, 4.968], [1.131, 2.624, 3.651], [5.041, 13.731, 10.101], [11.842, 11.406, 5.751], [8.169, 4.521, 8.57], [2.457, 0.011, 6.443], [7.993, 12.334, 12.386], [6.865, 8.993, 13.869], [3.714, 11.042, 4.044], [7.228, 1.884, 11.639], [7.579, 10.221, 4.969], [6.018, 2.421, 7.915], [4.664, 5.822, 9.458], [6.158, 5.218, 1.079], [13.931, 3.651, 7.03], [13.635, 7.567, 6.205], [2.703, 4.915, 13.33], [5.909, 9.834, 10.47], [0.315, 10.539, 13.511], [13.192, 3.227, 11.267], [9.711, 3.124, 11.475], [9.858, 6.338, 14.543], [0.856, 11.376, 6.511], [13.132, 10.768, 9.763], [3.607, 8.756, 11.647], [3.088, 4.509, 3.026], [14.308, 9.675, 2.925], [2.466, 2.816, 9.286], [9.05, 2.14, 0.822], [1.612, 14.005, 1.974], [12.288, 12.98, 1.642], [2.707, 6.065, 6.787], [6.388, 13.417, 6.156], [1.163, 6.519, 2.901], [13.443, 2.354, 0.931], [6.402, 5.421, 11.668], [13.69, 14.416, 8.873], [4.384, 12.135, 13.959], [9.084, 10.088, 9.147], [2.929, 8.028, 0.938], [5.753, 1.932, 3.822], [1.65, 0.671, 12.571], [9.857, 7.593, 6.189], [6.473, 13.271, 1.997], [11.386, 6.824, 10.048], [4.823, 1.747, 0.255], [11.499, 14.259, 12.662], [0.485, 6.59, 10.279]]}}, "structure_relaxed_by_dft": {"cubic_cell_side_angstrom": 14.659, "positions_angstrom": {"Ge": [[6.669, 5.434, 6.155], [11.674, 0.96, 2.73], [10.347, 11.694, 11.167], [14.299, 14.437, 14.654], [7.127, 0.369, 14.362], [4.805, 14.537, 7.863], [4.616, 13.965, 4.081], [3.173, 14.415, 0.025], [10.492, 5.048, 5.336], [0.696, 9.183, 5.132], [1.318, 7.804, 13.37], [4.957, 3.407, 6.039], [14.275, 13.093, 11.187], [13.679, 12.534, 3.686], [8.87, 7.429, 10.093], [0.304, 5.938, 7.842], [14.494, 4.817, 4.563], [9.607, 11.538, 4.049], [5.104, 6.969, 13.579], [2.711, 11.215, 12.35], [0.759, 10.143, 8.748], [2.496, 2.63, 6.501], [7.68, 14.057, 10.693], [7.694, 1.052, 5.983], [13.032, 8.731, 11.517], [3.183, 8.61, 5.437], [8.971, 8.192, 3.53], [7.687, 7.582, 1.29], [9.216, 7.925, 12.623], [11.167, 2.393, 13.685], [11.187, 14.157, 6.149], [14.656, 2.377, 9.472], [11.304, 1.085, 10.18], [2.54, 8.048, 9.017], [7.984, 4.301, 14.023], [11.433, 9.018, 8.009]], "Sn": [[5.703, 9.833, 2.445], [3.968, 2.573, 12.209], [1.922, 10.867, 1.472], [6.449, 7.823, 8.119], [14.591, 4.156, 13.618]], "Te": [[12.123, 4.571, 3.365], [9.426, 14.151, 8.739], [11.012, 9.839, 13.095], [8.267, 4.441, 4.168], [1.979, 12.229, 9.951], [5.069, 7.36, 4.087], [9.384, 14.218, 3.95], [10.235, 10.036, 2.018], [4.402, 9.869, 7.469], [13.617, 6.732, 14.212], [10.647, 3.582, 7.508], [13.348, 0.629, 4.873], [1.472, 2.622, 3.902], [5.147, 13.481, 10.244], [11.74, 11.477, 5.597], [8.205, 4.566, 8.376], [2.593, 14.606, 6.474], [8.176, 12.396, 12.615], [6.973, 9.028, 13.677], [3.56, 11.051, 3.94], [7.242, 1.825, 11.674], [7.519, 10.059, 4.854], [6.039, 2.141, 8.155], [4.604, 5.84, 9.359], [6.049, 5.484, 1.079], [13.999, 3.581, 7.142], [13.561, 7.551, 6.259], [2.582, 4.801, 13.502], [6.016, 9.765, 10.504], [0.339, 10.405, 13.433], [13.095, 3.507, 11.315], [9.613, 3.321, 11.629], [9.824, 6.302, 0.082], [0.641, 11.459, 6.439], [13.006, 10.94, 9.724], [3.548, 8.751, 11.487], [3.301, 4.667, 3.309], [14.171, 9.743, 2.83], [2.524, 2.697, 9.447], [8.956, 2.154, 0.819], [1.515, 13.869, 2.052], [12.203, 13.186, 1.479], [2.658, 6.052, 6.687], [6.389, 13.255, 6.151], [1.189, 6.391, 2.838], [13.976, 2.303, 1.022], [6.236, 5.339, 11.611], [13.664, 14.61, 8.953], [4.648, 12.225, 14.433], [9.066, 10.075, 9.306], [3.132, 8.113, 0.741], [5.84, 1.891, 4.047], [1.791, 0.484, 12.58], [9.846, 7.513, 6.084], [6.457, 13.131, 1.899], [11.54, 6.945, 9.816], [4.777, 1.777, 0.455], [11.539, 14.575, 12.636], [0.548, 6.589, 10.315]]}}, "run_times": ["melt and quench on a learned NEP in LAMMPS, and an anneal on PET-MAD-S 1.6, 6 runs (100 atoms): 967 to 1,458 s each on 4 vCPUs (AMD EPYC).", "r²SCAN+rVV10 relaxation in VASP, 5 runs (100 atoms): 713 to 1,662 s each on 16 vCPUs (AMD EPYC).", "r²SCAN response to a field in VASP, with no result: 51 s on 16 vCPUs (Intel Xeon).", "r²SCAN+rVV10 elastic constants in VASP, 5 runs (100 atoms): 869 to 1,424 s each on 16 vCPUs (AMD EPYC).", "HSE06 levels in VASP, 3 runs (100 atoms): 170 to 241 s each on 16 vCPUs (AMD EPYC, Intel Xeon).", "r²SCAN optical spectrum in VASP, 3 runs (100 atoms): 288 to 615 s each on 16 vCPUs (AMD EPYC).", "r²SCAN response to a field in VASP, 2 runs (100 atoms): 3,245 to 3,403 s each on 16 vCPUs (AMD EPYC).", "r²SCAN+rVV10 force constants in VASP, 2 runs (100 atoms): 734 to 764 s each on 16 vCPUs (AMD EPYC)."]}